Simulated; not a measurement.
{"formula": "RbAtF", "space_group": "I4/mmm", "property": "refractive index and optical absorption", "method": {"name": "r²SCAN+rVV10 by independent particles, moved to HSE06's gap, without excitons, local fields, phonons or spin–orbit coupling", "program": "dft", "known_error": "In our tests on 54 crystals with direct gaps over 1.2 eV, it missed the refractive index measured below the gap by 3% on average, while Abbe numbers were about a quarter too high, and absorption near the edge was often only half the measured."}, "notes": ["If p, d or f levels of At form a band edge, spin–orbit coupling mixes them, which can brighten a weak or forbidden transition, though not one that parity forbids, and can shrink the spread between polarisations.", "The onsets share the error of HSE06's gap. We have no test against measurement on compounds of Po or At, and in our tests on 56 of Tl, Pb or Bi, HSE06 without spin–orbit coupling missed the measured gap by 0.5 eV on average, and was usually too wide.", "Coordinates of k are in the reciprocal axes of the conventional cell.", "The remaining notes are on the crystal's structure and ground state.", "Nearly all the compounds of At from which the hull is built are copies of like elements' compounds, so a missing competing phase is likelier than usual.", "Spin–orbit coupling, left out unless a result names it, is strong in At. In our r²SCAN tests it raised four astatides' formation energies by 0.2 eV per At atom, lowered KAtF₄'s by as much, and narrowed the astatides' gaps by up to 0.9 eV.", "The ground state's two gaps alone don't show whether spin–orbit coupling has inverted the bands.", "With spin–orbit coupling a gap in r²SCAN+rVV10 is usually too narrow, unless the bands are inverted, so it needn't be nearer the real one than the gap without."], "caution": "Some of these results are doubtful; see the notes after them.", "structure": {"cell": {"a": 4.174, "c": 21.387}, "sites": [["Rb", "4e", 0, 0, 0.1814], ["At", "4e", 0, 0, 0.4318], ["F", "4e", 0, 0, 0.3078]], "relaxed_in": "r²SCAN+rVV10", "starting_structure": "a guess, made by putting other elements into another crystal's structure, with its cell estimated from like compounds, by learned potentials and a fit to DFT's volumes"}, "values": {"refractive_index_at_long_wavelengths": 1.94, "electronic_permittivity": 3.76, "refractive_index_at_589_nm": 2.06, "refractive_index_at_589_nm_by_polarisation": {"across c": 1.83, "along c": 2.47}, "birefringence_at_long_wavelengths": 0.553, "birefringence_at_589_nm": 0.641, "abbe_number": null, "onset_of_direct_absorption_at_1_per_μm_eV": 2.06, "onset_above_band_gap_eV": 0.41, "onset_of_direct_absorption_at_10_per_μm_eV": 4.15, "direct_absorption_at_589_nm_per_μm": 1.1, "efficiency_of_an_ideal_solar_cell_0.5_μm_thick_by_direct_absorption_percent": 10.9}, "ground_state": {"method": "r²SCAN+rVV10", "program": "dft", "energy_above_hull_meV_per_atom": 52, "magnetic_order": "none"}, "notes_on_the_results": {"notes": ["Every transition is moved up by 0.63 eV, which makes the least direct gap 1.92 eV, as in HSE06. The band gap in HSE06 is 1.65 eV, and without phonons nothing is absorbed between the two.", "The transition across r²SCAN+rVV10's least direct gap, at the zone-boundary point k = (0, 0, 1), is weak: its Kane energy 2|p|²/m is 0.24 eV, as a mean over polarisations (0.36 across c and 0.00 along c). That is summed over the 2 transitions within about 0.03 eV of the lowest. The first transition at that point whose mean Kane energy is 1 eV or more lies 2.12 eV higher.", "Some polarisation reaches 1 per μm at 1.97 eV, and each has done so by 3.98 eV. But they don't all reach it at once until 5.20 eV. By axis, it is first reached at 1.97 eV across c and 3.98 eV along c.", "Up to 9 eV, the mean ε₂, smoothed by 0.1 eV, has peaks of 0.37 at 2.3 eV, 17 at 4.7 eV and 4.8 at 8.0 eV.", "Light of 589 nm lies above the direct gap, so the index there is the real part of a complex one, which we haven't tested and which can change fast with the wavelength. The mean index doesn't rise from 656 nm to 486, where it is 2.05 and 2.02, so it has no Abbe number.", "Sunlight (AM1.5G) offers 24.2 mA/cm² above the band gap of 1.65 eV, of which a film 500 nm thick on a mirror, with no reflection at its front, absorbs 8.9 by direct transitions. With only the radiative loss of a perfect absorber with that gap, a film's efficiency would be 10.9%.", "Spin–orbit coupling, which is left out, narrows the least direct gap by 0.71 eV, and may move the onsets by as much. The absorption at 589 nm could then be much stronger. A solar cell's efficiency could be far from this one.", "The remaining notes are on the crystal's structure and ground state.", "At its size, the gap in r²SCAN+rVV10 is typically 20 to 40% too narrow, by our tests, and can be under half the real one."]}, "run_times": {"this_property": ["HSE06 single point with band energies (6 atoms, 147 k-points, bands at 2 k-points): 47 s on 16 vCPUs (Intel Xeon).", "r²SCAN+rVV10 single point with independent-particle optics, 2 runs (6 atoms, 100 k-points): 18 s (1 k-point for the optics, 11 empty bands) and 2.0 min (34 empty bands, k·p interpolation between the k-points) on 4 vCPUs (Intel Xeon).", "Together these used 22 vCPU-minutes."]}}